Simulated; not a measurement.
{"material": "amorphous SiO₂/largely crystalline HfO₂ with an oxide layer of 75% Al and 25% P", "family": "dipole layers between amorphous silica and largely crystalline hafnia", "design": {"dopant": "Al", "codopant": "P", "share": 25}, "added_cations_1e14_per_cm2": {"Al": 5.44, "P": 1.81}, "method": "Learned potentials made this structure. NEP89 quenched the two films, and PET-MAD relaxed them, and then, with every mass set to 25 u, melted the middle of the stack at 5000 K, held it at 3200 K for 4.5 ps, cooled it to 1400 K in 9 ps and then to 100 K, and relaxed it. r²SCAN at 500 eV (PAW, Γ point, dipole correction) then relaxed it for up to 12 steps, towards 0.12 eV/Å. Atoms tagged 0 stayed where the potentials put them, and those tagged 2 moved as one body. The undoped stacks' and crystalline oxides' values were calculated beforehand in the DFT code, with the same PAW files. A threshold shift is the vacuum step of a blank, which is the same stack with a layer of HfO₂, less this stack's. In trials with P alone, no chain of bonds joined the silica to the hafnia in 3 of 16 cells. The shift of such a cell is that of two separate faces with the oxide between them, and not of a bonded gate stack.", "check_against_measurements": "This method missed its check: for six elements, differences between mean shifts were 0.32 V off, where 0.25 was allowed and predicting no change gives 0.44. That supports a large change's direction, and not its size. The other quantities are unchecked. Measured with Al alone, in other stacks: +40 mV for each 10¹⁴/cm² (Suarez-Segovia et al., IEEE Electron Device Letters), and +0.12 V for 0.56 nm of its oxide (Zheng et al., IEEE Transactions on Electron Devices, 2022). No measured shift was compared for P.", "limits": "There is no silicon channel, gate metal or fixed charge, and the layer was put at the interface by hand. The potentials have no explicit long-range electrostatics. PET-MAD's energies favour large dipoles more than r²SCAN's do, so it probably exaggerates differences between layers. The slab's free faces can set its gap. The melt's height is fixed by an assumed volume for each oxide, which the added thickness mostly repeats.", "note": "This is one small glass. Its step scatters from glass to glass by 0.6 to 1.2 V, depending on the layer, so only the mean of many is a prediction. A state's shares are as the DFT code divides it among the atoms, and another division would give other shares.", "zero_of_the_shifts": "The blank only adds HfO₂ to HfO₂, which should shift nothing, yet its vacuum step lies 0.26 ± 0.05 V from that of the stack with no layer, for an unknown cause. So the zero of these shifts is unsure by about that much, and those from the blank were mostly more negative than the measured ones.", "threshold_shift_of_all_cells_V": {"mean": 0.041, "standard_error": 0.094, "cells": 127, "mean_from_the_stack_with_no_layer": 0.302}, "r2SCAN": {"vacuum_step_hafnia_less_silica_eV": -2.353, "slab_gap_eV": 4.093, "highest_filled_state_shares": {"Si": 0.02, "O": 0.95, "Hf": 0.02, "Al": 0.01, "P": 0.0}, "lowest_empty_state_shares": {"Si": 0.0, "O": 0.4, "Hf": 0.59, "Al": 0.01, "P": 0.0}, "threshold_shift_V": 0.575, "largest_force_left_eV_per_angstrom": 0.1, "dopants": {"Al": {"effective_coordination_number": 3.73, "oxygen_bond_angstrom": 1.761, "share_of_its_oxygens_on_Si": 0.58, "share_of_its_oxygens_on_Hf": 0.32}, "P": {"effective_coordination_number": 3.93, "oxygen_bond_angstrom": 1.538, "share_of_its_oxygens_on_Si": 0.25, "share_of_its_oxygens_on_Hf": 0.38}}, "Si_O_Si_bridges": 41, "oxygens_on_one_Si": 15, "O_O_bonds": 0}, "structure_from_the_learned_potentials": {"cell_angstrom": [10.5, 10.5, 29.0], "elements": "Si O O Si O O O O O O O O O O Si O O O O Si O Si O Si O O O Si O O Si O Si Si O O O O O Si O O Si Si Si Si Si O O O O O O Si Si O O O Si Si Si Si O O O O O O Si Si O O O O O Hf O O Hf Hf O O O Hf Hf O Hf O Hf O O Hf O O O O O O O O O O Hf Hf O Hf O Hf Hf Hf O O Hf O O O O O O O O Hf O O O O O O Hf O O Hf O Hf Hf O Hf O Hf Hf Hf O O O O O O O O O O O Al P O Al O O Al O O Al O P Al Al", "tags": "0110000011001011011111110101001001100110111010111110011011000011000001101222211212122212221112222212212111211111211122111211212112221111222121221111111111111111111111", "positions_angstrom": [[5.218, 5.362, 8.003], [2.076, 10.217, 11.972], [10.311, 2.015, 9.157], [4.324, 3.213, 6.114], [1.137, 1.319, 5.93], [6.629, 0.207, 6.133], [0.399, 10.289, 8.084], [4.559, 6.758, 7.444], [0.264, 4.552, 9.561], [4.352, 3.916, 13.285], [2.836, 3.386, 5.472], [2.194, 7.564, 6.66], [0.925, 8.612, 10.072], [7.838, 1.337, 8.25], [1.007, 3.1, 9.306], [8.325, 5.968, 9.894], [4.456, 1.588, 6.243], [8.964, 9.294, 9.624], [6.568, 6.989, 11.568], [7.655, 8.635, 15.399], [5.662, 5.44, 9.581], [4.546, 9.704, 9.376], [4.068, 0.024, 10.634], [6.893, 5.665, 10.671], [0.028, 6.51, 5.512], [6.369, 8.507, 14.476], [10.154, 7.907, 7.665], [3.702, 10.284, 12.241], [5.563, 3.87, 5.238], [4.366, 4.037, 7.537], [1.366, 3.429, 12.33], [4.326, 9.26, 6.292], [7.028, 4.199, 5.94], [9.226, 4.87, 9.102], [10.012, 9.75, 11.975], [3.38, 8.829, 8.656], [7.637, 2.713, 6.148], [5.745, 8.69, 9.807], [4.296, 2.189, 15.237], [1.472, 2.885, 6.209], [1.342, 7.797, 12.481], [0.862, 8.865, 14.933], [6.19, 8.518, 11.335], [0.607, 7.782, 6.342], [0.976, 9.104, 11.633], [0.201, 0.11, 6.463], [8.718, 10.062, 11.045], [7.021, 4.579, 11.842], [1.974, 2.561, 13.576], [7.398, 9.488, 11.77], [4.873, 8.838, 12.284], [1.792, 2.91, 7.8], [9.182, 0.542, 6.152], [4.275, 5.056, 14.441], [8.718, 1.994, 9.422], [9.522, 5.233, 7.561], [8.3, 3.554, 9.403], [6.451, 2.509, 13.681], [10.381, 8.952, 8.897], [7.81, 1.194, 6.648], [5.103, 0.162, 6.684], [3.623, 8.076, 7.231], [1.723, 2.895, 10.78], [8.467, 1.143, 10.776], [5.194, 0.178, 8.292], [0.514, 9.245, 5.628], [6.644, 5.122, 7.235], [0.252, 3.848, 5.736], [9.777, 5.136, 5.974], [4.859, 2.349, 13.719], [1.918, 4.95, 12.487], [8.309, 4.967, 5.252], [0.24, 9.8, 20.159], [5.437, 8.431, 21.937], [5.438, 5.712, 21.753], [1.94, 6.966, 23.334], [1.939, 5.713, 21.753], [1.268, 4.999, 17.75], [8.867, 5.478, 19.641], [5.435, 1.711, 23.326], [7.143, 9.751, 20.167], [3.685, 0.418, 23.691], [8.931, 9.364, 18.387], [7.186, 9.549, 22.223], [0.187, 4.304, 22.24], [1.934, 3.186, 21.944], [3.709, 8.785, 18.191], [7.184, 2.858, 23.76], [8.934, 1.711, 23.328], [8.937, 3.189, 21.947], [8.814, 4.402, 17.777], [2.351, 2.365, 15.539], [0.102, 1.772, 19.574], [7.186, 8.113, 23.756], [1.93, 0.463, 21.739], [8.941, 5.717, 21.759], [8.934, 0.464, 21.74], [1.939, 8.433, 21.936], [0.179, 4.345, 19.97], [0.185, 2.858, 23.762], [5.435, 0.46, 21.738], [1.864, 2.305, 17.716], [3.687, 4.301, 22.233], [2.078, 0.875, 19.528], [7.253, 1.654, 19.351], [5.56, 5.573, 19.524], [3.688, 8.115, 23.755], [1.8, 5.72, 19.592], [0.145, 3.14, 18.084], [7.205, 4.123, 16.526], [5.094, 7.41, 18.766], [5.857, 4.697, 17.771], [5.438, 6.965, 23.335], [3.572, 8.557, 16.18], [10.408, 6.881, 19.626], [3.818, 1.836, 19.56], [7.184, 0.416, 23.695], [3.69, 5.67, 23.708], [3.485, 9.579, 13.884], [5.476, 9.955, 18.097], [8.032, 10.234, 15.806], [3.688, 9.549, 22.219], [2.246, 7.449, 18.76], [3.653, 4.94, 19.968], [7.188, 5.67, 23.713], [3.662, 9.818, 20.057], [8.938, 8.436, 21.945], [7.441, 6.843, 19.465], [8.885, 0.552, 19.586], [5.437, 3.185, 21.941], [0.195, 5.67, 23.716], [1.934, 1.711, 23.327], [0.796, 6.403, 14.803], [5.48, 0.781, 19.674], [6.965, 8.52, 18.53], [7.389, 7.808, 16.726], [0.189, 9.551, 22.221], [0.182, 0.416, 23.696], [8.94, 6.968, 23.341], [0.349, 8.552, 18.62], [7.187, 4.303, 22.238], [9.253, 1.669, 14.861], [3.685, 2.859, 23.756], [0.192, 8.114, 23.755], [4.349, 1.182, 12.761], [3.028, 4.765, 15.489], [0.46, 3.666, 15.685], [7.188, 4.446, 20.179], [9.071, 7.934, 14.737], [8.308, 4.293, 14.669], [3.809, 6.606, 13.882], [7.271, 2.115, 16.386], [9.759, 3.294, 14.334], [8.486, 1.204, 16.083], [5.868, 5.044, 14.907], [4.686, 8.294, 14.069], [10.42, 7.475, 16.819], [1.846, 0.589, 15.673], [2.006, 6.453, 13.21], [10.271, 3.453, 12.7], [1.889, 9.909, 18.121], [1.384, 5.159, 16.027], [9.384, 1.358, 17.35], [10.492, 7.722, 15.333], [2.447, 9.578, 15.279], [6.928, 4.166, 13.495]]}, "structure_after_r2SCAN": {"cell_angstrom": [10.5, 10.5, 29.0], "elements": "Si O O Si O O O O O O O O O O Si O O O O Si O Si O Si O O O Si O O Si O Si Si O O O O O Si O O Si Si Si Si Si O O O O O O Si Si O O O Si Si Si Si O O O O O O Si Si O O O O O Hf O O Hf Hf O O O Hf Hf O Hf O Hf O O Hf O O O O O O O O O O Hf Hf O Hf O Hf Hf Hf O O Hf O O O O O O O O Hf O O O O O O Hf O O Hf O Hf Hf O Hf O Hf Hf Hf O O O O O O O O O O O Al P O Al O O Al O O Al O P Al Al", "tags": "0110000011001011011111110101001001100110111010111110011011000011000001101222211212122212221112222212212111211111211122111211212112221111222121221111111111111111111111", "positions_angstrom": [[5.218, 5.362, 8.003], [2.057, 10.109, 11.902], [10.283, 1.997, 9.103], [4.324, 3.213, 6.114], [1.137, 1.319, 5.93], [6.629, 0.207, 6.133], [0.399, 10.289, 8.084], [4.559, 6.758, 7.444], [0.276, 4.506, 9.565], [4.289, 3.71, 13.144], [2.836, 3.386, 5.472], [2.194, 7.564, 6.66], [0.905, 8.532, 10.052], [7.838, 1.337, 8.25], [0.997, 3.051, 9.264], [8.356, 5.956, 9.885], [4.456, 1.588, 6.243], [8.958, 9.293, 9.611], [6.623, 6.952, 11.54], [7.58, 8.315, 15.179], [5.657, 5.438, 9.574], [4.568, 9.68, 9.357], [4.098, -0.024, 10.632], [6.914, 5.636, 10.625], [0.028, 6.51, 5.512], [6.282, 8.22, 14.287], [10.154, 7.907, 7.665], [3.679, 10.111, 12.196], [5.563, 3.87, 5.238], [4.366, 4.037, 7.537], [1.337, 3.235, 12.227], [4.326, 9.26, 6.292], [7.028, 4.199, 5.94], [9.246, 4.847, 9.094], [9.985, 9.683, 11.967], [3.38, 8.829, 8.656], [7.637, 2.713, 6.148], [5.773, 8.652, 9.75], [4.297, 2.126, 15.214], [1.472, 2.885, 6.209], [1.272, 7.68, 12.433], [0.701, 8.645, 14.913], [6.2, 8.462, 11.281], [0.607, 7.782, 6.342], [0.933, 9.013, 11.608], [0.201, 0.11, 6.463], [8.701, 10.046, 11.033], [7.0, 4.511, 11.759], [1.97, 2.37, 13.46], [7.361, 9.48, 11.742], [4.83, 8.689, 12.18], [1.792, 2.91, 7.8], [9.182, 0.542, 6.152], [4.184, 4.861, 14.283], [8.706, 1.986, 9.42], [9.522, 5.233, 7.561], [8.301, 3.55, 9.411], [6.42, 2.4, 13.624], [10.381, 8.952, 8.897], [7.81, 1.194, 6.648], [5.103, 0.162, 6.684], [3.623, 8.076, 7.231], [1.741, 2.748, 10.694], [8.479, 1.134, 10.785], [5.194, 0.178, 8.292], [0.514, 9.245, 5.628], [6.644, 5.122, 7.235], [0.252, 3.848, 5.736], [9.777, 5.136, 5.974], [4.832, 2.196, 13.671], [1.842, 4.766, 12.383], [8.309, 4.967, 5.252], [0.106, 9.436, 19.924], [5.279, 8.044, 21.694], [5.28, 5.325, 21.509], [1.782, 6.579, 23.091], [1.781, 5.326, 21.509], [1.14, 4.662, 17.538], [8.708, 5.107, 19.398], [5.277, 1.324, 23.083], [6.985, 9.366, 19.927], [3.527, 0.031, 23.447], [8.794, 9.009, 18.168], [7.028, 9.161, 21.98], [0.029, 3.916, 21.997], [1.776, 2.799, 21.701], [3.571, 8.399, 17.978], [7.026, 2.471, 23.517], [8.776, 1.324, 23.085], [8.779, 2.802, 21.704], [8.654, 4.018, 17.561], [2.319, 2.145, 15.416], [-0.052, 1.406, 19.355], [7.028, 7.725, 23.513], [1.772, 0.075, 21.496], [8.783, 5.33, 21.516], [8.776, 0.077, 21.496], [1.781, 8.046, 21.693], [0.025, 3.975, 19.742], [0.027, 2.47, 23.518], [5.277, 0.073, 21.495], [1.741, 1.984, 17.563], [3.529, 3.914, 21.99], [1.915, 0.503, 19.282], [7.106, 1.277, 19.139], [5.407, 5.19, 19.276], [3.53, 7.727, 23.512], [1.652, 5.357, 19.368], [0.003, 2.796, 17.872], [7.045, 3.738, 16.302], [4.955, 7.027, 18.519], [5.694, 4.306, 17.545], [5.28, 6.577, 23.092], [3.443, 8.185, 15.976], [10.257, 6.514, 19.408], [3.674, 1.443, 19.346], [7.026, 0.029, 23.452], [3.532, 5.282, 23.464], [3.385, 9.309, 13.767], [5.329, 9.573, 17.856], [7.989, 9.899, 15.568], [3.53, 9.162, 21.976], [2.102, 7.089, 18.566], [3.501, 4.567, 19.742], [7.03, 5.282, 23.47], [3.509, 9.432, 19.822], [8.78, 8.048, 21.702], [7.285, 6.461, 19.214], [8.744, 0.189, 19.352], [5.279, 2.798, 21.698], [0.037, 5.283, 23.473], [1.776, 1.324, 23.084], [0.713, 6.162, 14.597], [5.334, 0.392, 19.428], [6.818, 8.144, 18.289], [7.315, 7.476, 16.499], [0.031, 9.164, 21.978], [0.024, 0.029, 23.453], [8.782, 6.581, 23.098], [0.203, 8.175, 18.402], [7.029, 3.916, 21.995], [9.159, 1.388, 14.647], [3.527, 2.471, 23.513], [0.034, 7.727, 23.512], [4.355, 0.938, 12.842], [2.932, 4.584, 15.325], [0.372, 3.37, 15.509], [7.037, 4.074, 19.944], [8.981, 7.615, 14.501], [8.254, 4.066, 14.554], [3.732, 6.388, 13.686], [7.165, 1.725, 16.188], [9.666, 3.027, 14.169], [8.404, 0.873, 15.856], [5.78, 4.884, 14.755], [4.593, 8.045, 13.922], [10.252, 7.075, 16.623], [1.885, 0.358, 15.481], [1.938, 6.282, 13.048], [10.238, 3.21, 12.567], [1.738, 9.542, 17.864], [1.262, 4.893, 15.824], [9.303, 1.006, 17.119], [10.375, 7.426, 15.156], [2.338, 9.287, 15.146], [6.874, 4.055, 13.378]]}, "run_times": ["melt and quench of 2 cells with the learned potential PET-MAD, 64 runs (166 atoms): 2,057 to 5,194 s each on 4 vCPUs (AMD EPYC, Intel Xeon).", "r²SCAN relaxation, 127 runs (166 atoms): 99 to 726 s each on 16 vCPUs (AMD EPYC, Intel Xeon).", "HSE06 single point, 4 runs (166 atoms): 439 to 823 s each on 16 vCPUs (AMD EPYC, Intel Xeon)."]}